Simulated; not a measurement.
{"title": "Dissociative adsorption, on bare Pt(111): MoO₂Cl₂ dissociates at its bond to O", "sort": "dissociative adsorption", "process": "Steps of this sort occur in chemical vapour and atomic layer deposition. These molecules and this surface are one of many combinations that were calculated for comparison, and need not be a working process.", "equation": "MoO₂Cl₂ → MoOCl₂* + O*", "notation": "A star marks what is bound to the surface.", "surface": "bare Pt(111)", "molecules": ["MoO₂Cl₂, dichlorodioxomolybdenum"], "series": [{"series": "on several surfaces: MoO₂Cl₂ dissociates at its bond to O", "what_changes": "the surface", "here": "bare Pt(111)"}, {"series": "on bare Pt(111): MoO₂Cl₂ dissociates at its bond to L", "what_changes": "which ligand L reacts", "here": "O"}], "method": {"slab": "The slab was cut from the bulk crystal, with 4 atomic layers. The lowest 2 are held at the bulk's places. The cell has r²SCAN+rVV10's own lattice constants. For this record DFT relaxed all but the 32 held atoms of the slab's 64 (Pt₆₄), in a periodic cell of 11.10 by 11.10 Å at 120° (1.07 nm²) that is 22.5 Å high.", "dft": "Plane-wave PAW DFT in our DFT code, with a cutoff of 570 eV (around which the plane waves fade out), a 3×3 mesh of k-points centred on Γ, Gaussian smearing of 0.2 eV and a dipole correction. Each gas is one molecule in a box, at the same cutoff. Structures were converged on r²SCAN+rVV10's own forces, to 0.03 eV/Å unless a doubt says otherwise, by our optimiser, in which a learned potential only chooses the next point. Each energy is then a single point with a search for lower electronic states, magnetic ones included. The values in rev-vdW-DF2 and RPBE are such single points on r²SCAN+rVV10's structures, and not those methods' own minima or saddles. RPBE has no dispersion term, so can put a state that dispersion binds, as it does a large adsorbed molecule, far too high.", "search": "Paths were searched with the potential PET-MAD (PET-MAD-S 1.6, learned from r²SCAN without spin), with D3(BJ) added. From 6 choices of reacting atoms it relaxed 224 poses with the bonds half made, tried to climb from 34 of them to saddles, and drove the bonds from 20 other starts, and found 9 paths, repeats included. The choices were of these sorts: over one Pt atom; with the molecule's Mo brought to a Pt atom bonded to nine Pt, and its O to a Pt atom bonded to nine Pt; with only the ligand brought to a Pt atom bonded to nine Pt. A second learned potential made 182 further searches for saddles and relaxed 200 poses of the adsorbed gas. 4 of the lowest paths were then tried in DFT. The record gives one that runs downhill from the gas if there is one, and otherwise the lowest, preferring those without side reactions. Each saddle has a negative curvature in DFT, and was followed down on both sides. A lower path, or another reaction altogether, may exist. Any barrier between the gas and the path's start wasn't searched for in DFT.", "zero_point_terms": "They are harmonic, from the vibrations of 6 atoms at and around the reacting bonds, with all the others held. Each is for r²SCAN+rVV10's own states, and needn't suit a method whose value is between others.", "warnings": "The optimiser's points go through the program's interface for dynamics, which can warn of a trajectory's energy whenever the search jumps to an unrelated structure. A real change of electronic state at a given structure shows against its single point, and is then listed as a doubt."}, "known_errors": ["This sort of step missed our check against measurements. Against 10 barriers from the gas to the dissociation of H₂, CH₄ and NH₃ on elemental metals, derived from experiments, r²SCAN+rVV10 was off by 0.34 eV on average (55% of their mean size), and too low in 9. Of 24 differences over 0.3 eV between those cases, r²SCAN+rVV10 had the right sign in 24, and was off by 0.26 eV (35%) on average. Most of the references are for a rigid face, where ours relaxes. That of H₂ on Ru is on the way in from the gas, where ours is a later saddle. No precursor was checked.", "In 97 random steps of this kind, searched with one potential, a second search with twice the tries found a path more than 0.1 eV lower, or one with no barrier, in 16, where barriers averaged 0.9 eV. Three slower ones hadn't ended, and neither search can find a mechanism that wasn't among its routes.", "On our structures, mostly of non-metals, VASP's single points repeated 133 of r²SCAN+rVV10's barriers to 0.008 eV on average (1% of their mean size), and 159 reaction energies to 0.012 eV (1%). A finer k-mesh moved such values by under 0.01 eV on average (under 1%), and by 0.17 eV at most.", "Energies are electronic ones, extrapolated to no smearing, with no zero-point, thermal or entropy terms and no spin–orbit coupling. They hold for this slab and coverage, and the slab's size wasn't varied for this case."], "doubts": ["Some of these results are doubtful; see the notes after them."], "reacting_bonds": {"site_and_mechanism": "over one Pt atom", "bonds_to_break": ["Mo65–O66"], "pairs_that_the_search_drew_together": ["Mo65–Pt60", "O66–Pt60"]}, "outcome": "One saddle was found on the path.", "values": [{"quantity": "barrier, with further reactions", "definition": "The energy of the saddle less that of the path's start. It isn't that of the equation as written, since other bonds have changed too (in the path's start, Pt59–Mo65, Pt63–Cl69 and Pt64–Mo65 formed, and Mo65–Cl69 parted).", "eV": {"r²SCAN+rVV10": 1.23, "rev-vdW-DF2": 1.17, "RPBE": 1.07}, "agreement": "The slab's 2 methods with dispersion span 0.06 eV, or 5% of r²SCAN+rVV10's value.", "zero_point_term_to_add_eV": {"r²SCAN+rVV10": -0.02}}, {"quantity": "saddle's energy from the gas", "definition": "The energy of the saddle less that of the reactants apart. It's negative where the saddle lies below the gas's level.", "eV": {"r²SCAN+rVV10": -0.48, "rev-vdW-DF2": -0.02, "RPBE": 1.53}, "agreement": "The slab's 2 methods with dispersion agree on the sign, and span 0.46 eV, or 96% of r²SCAN+rVV10's value. RPBE, without dispersion, has the opposite sign to r²SCAN+rVV10.", "zero_point_term_to_add_eV": {"r²SCAN+rVV10": -0.01}}, {"quantity": "reverse barrier", "definition": "The energy of the saddle less that of the path's end.", "eV": {"r²SCAN+rVV10": 0.38, "rev-vdW-DF2": 0.37, "RPBE": 0.37}, "agreement": "The slab's 2 methods with dispersion span 0.01 eV, or 3% of r²SCAN+rVV10's value.", "zero_point_term_to_add_eV": {"r²SCAN+rVV10": -0.01}}, {"quantity": "largest rise, with further reactions", "definition": "Each method's own largest rise from one state to a later one, between the reactants and the products, among the states that it calculated. In r²SCAN+rVV10 it's from the path's start to the saddle. It isn't that of the equation as written, since other bonds have changed too (in the path's start, Pt59–Mo65, Pt63–Cl69 and Pt64–Mo65 formed, and Mo65–Cl69 parted).", "eV": {"r²SCAN+rVV10": 1.23, "rev-vdW-DF2": 1.17, "RPBE": 1.53}, "agreement": "The slab's 2 methods with dispersion span 0.06 eV, or 5% of r²SCAN+rVV10's value.", "zero_point_term_to_add_eV": {"r²SCAN+rVV10": -0.02}}, {"quantity": "reaction energy", "definition": "The energy of the path's end less that of the reactants apart. It's negative where the step releases energy. The product is the minimum in which this path ends, and may not be the lowest.", "eV": {"r²SCAN+rVV10": -0.86, "rev-vdW-DF2": -0.4, "RPBE": 1.16}, "agreement": "The slab's 2 methods with dispersion agree on the sign, and span 0.46 eV, or 53% of r²SCAN+rVV10's value. RPBE, without dispersion, has the opposite sign to r²SCAN+rVV10.", "zero_point_term_to_add_eV": {"r²SCAN+rVV10": -0.01}}, {"quantity": "reaction energy to the lowest product found", "definition": "The same equation's energy, to the lowest product of a separate search over sites and conformers, which a learned potential proposed and DFT relaxed. No path to that product was calculated. This case's series take this value. Its route or site, before it relaxed: with the molecule's Mo brought to a Pt atom bonded to nine Pt, and its O to a Pt atom bonded to nine Pt. In it Mo65 is bonded to O67, Cl68, Cl69, Pt60, Pt59 and Pt64; O66 is bonded to Pt62, Pt58 and Pt57.", "eV": {"r²SCAN+rVV10": -0.95, "rev-vdW-DF2": -0.48, "RPBE": 1.07}, "agreement": "The slab's 2 methods with dispersion agree on the sign, and span 0.47 eV, or 49% of r²SCAN+rVV10's value. RPBE, without dispersion, has the opposite sign to r²SCAN+rVV10."}], "rate_constants": {"about": "log₁₀ of rates in s⁻¹ over one saddle at one site, by harmonic transition-state theory. Each takes its method's energies, and r²SCAN+rVV10's quantum vibrations of the atoms that the zero-point terms cover, with those under 50 cm⁻¹ raised to that. The spread is that of the methods with dispersion. It isn't the whole error, since tunnelling, other paths, anharmonic motion and the other atoms' entropy are left out. None is given where a barrier is too low for the theory, or from a molecule that the method binds by under 3kT. They haven't been checked against measurements, and aren't rates of growth or etching.", "tables": [{"of": "From the gas over the saddle. It's for a free site and an ideal gas at 1 Torr, and holds while adsorbed molecules mostly desorb again. None is given where they would mostly fill the site.", "rates": [{"celsius": 200, "log10_per_second": {"r²SCAN+rVV10": null, "rev-vdW-DF2": -0.2, "RPBE": -16.8}}, {"celsius": 300, "log10_per_second": {"r²SCAN+rVV10": null, "rev-vdW-DF2": -0.1, "RPBE": -13.8}}, {"celsius": 400, "log10_per_second": {"r²SCAN+rVV10": 3.4, "rev-vdW-DF2": -0.1, "RPBE": -11.7}, "spread_in_decades": 3.5}]}, {"of": "Backwards from the path's end over the saddle.", "rates": [{"celsius": 100, "log10_per_second": {"r²SCAN+rVV10": 7.0, "rev-vdW-DF2": 7.1, "RPBE": 7.1}, "spread_in_decades": 0.1}, {"celsius": 200, "log10_per_second": {"r²SCAN+rVV10": 8.1, "rev-vdW-DF2": 8.2, "RPBE": 8.2}, "spread_in_decades": 0.1}, {"celsius": 300, "log10_per_second": {"r²SCAN+rVV10": 8.8, "rev-vdW-DF2": 8.9, "RPBE": 8.9}, "spread_in_decades": 0.1}, {"celsius": 400, "log10_per_second": {"r²SCAN+rVV10": 9.3, "rev-vdW-DF2": 9.3, "RPBE": 9.4}, "spread_in_decades": 0.0}]}]}, "states": {"about": "All of these are r²SCAN+rVV10's, unless a key names another method. An atom's number is its place in the cell, and a bonded neighbour is any atom within about 1.3 times the sum of the covalent radii, which at a saddle can be a mere contact. Energies count from the surface before the step, with any arriving gas far away. An imaginary wavenumber is from DFT's curvature along a direction that the optimiser's model gave, so its size is a lower limit. Where a molecule has no bound empty level, its LUMO is a state of its box. A d band's centre is taken from 10 eV below the Fermi level to 5 eV above. The dipole is the whole cell's, and is positive where its positive end is on top.", "in_order": [{"state": "the surface before the step", "is": "a minimum", "bonded_neighbours_Å": {"Pt60": "9 Pt at 2.77 to 2.79"}, "bader_charges_e": {"Pt60": -0.05}, "work_function_eV": 5.82, "d_band_centres_from_the_fermi_level_eV": {"Pt60": -2.42}, "dipole_e_Å": 0.0}, {"state": "the arriving gas", "is": "a molecule of MoO₂Cl₂", "lengths_Å": {"Mo65–O66": 1.68}, "bonded_neighbours_Å": {"Mo65": "O67 1.68, O66 1.68, Cl69 2.25, Cl68 2.25", "O66": "Mo65 1.68"}, "bader_charges_e": {"Mo65": 2.46, "O66": -0.75}, "homo_lumo_gap_eV": {"r²SCAN+rVV10": 4.18}}, {"state": "the path's start", "is": "a minimum", "energy_eV": -1.71, "lengths_Å": {"Mo65–O66": 1.77, "Mo65–Pt60": 3.07, "O66–Pt60": 2.09}, "bonded_neighbours_Å": {"Pt60": "O66 2.09, 9 Pt at 2.73 to 2.91, Mo65 3.07", "Mo65": "O67 1.68, O66 1.77, Cl68 2.36, Cl69 2.74, Pt59 2.48, Pt64 2.99, Pt60 3.07", "O66": "Mo65 1.77, Pt60 2.09"}, "bader_charges_e": {"Pt60": 0.17, "Mo65": 2.24, "O66": -0.83, "sum over the atoms from the gas": -0.21}, "work_function_eV": 6.0, "dipole_e_Å": -0.11, "other_bonds_since_the_reactants": "Pt59–Mo65, Pt63–Cl69, Pt64–Mo65 and Pt64–Cl68 formed, and Mo65–Cl69 parted"}, {"state": "the saddle", "is": "a saddle", "energy_eV": -0.48, "lengths_Å": {"Mo65–O66": 2.51, "Mo65–Pt60": 2.83, "O66–Pt60": 2.08}, "imaginary_wavenumber_per_cm": 85, "bonded_neighbours_Å": {"Pt60": "O66 2.08, 9 Pt at 2.70 to 3.03, Mo65 2.83", "Mo65": "O67 1.66, O66 2.51, Cl69 2.25, Cl68 2.29, Pt59 2.48, Pt60 2.83", "O66": "Pt55 2.04, Pt60 2.08, Pt56 2.11, Mo65 2.51"}, "bader_charges_e": {"Pt60": 0.09, "Mo65": 2.11, "O66": -0.84, "sum over the atoms from the gas": -0.33}, "work_function_eV": 5.91, "dipole_e_Å": -0.06, "other_bonds_since_the_reactants": "Pt55–O66, Pt56–O66 and Pt59–Mo65 formed"}, {"state": "the path's end", "is": "a minimum", "energy_eV": -0.86, "lengths_Å": {"Mo65–O66": 4.1, "Mo65–Pt60": 3.63, "O66–Pt60": 2.03}, "bonded_neighbours_Å": {"Pt60": "O66 2.03, 9 Pt at 2.71 to 2.96", "Mo65": "O67 1.66, Cl69 2.28, Cl68 2.28, Pt59 2.57, Pt64 2.62, Pt63 2.98", "O66": "Pt56 2.02, Pt55 2.03, Pt60 2.03"}, "bader_charges_e": {"Pt60": 0.23, "Mo65": 2.04, "O66": -0.74, "sum over the atoms from the gas": -0.32}, "work_function_eV": 5.87, "dipole_e_Å": -0.04, "other_bonds_since_the_reactants": "Pt55–O66, Pt56–O66, Pt59–Mo65, Pt63–Mo65 and Pt64–Mo65 formed"}]}, "structures": {"about": "Positions in Å of the reacting groups and the atoms that hold them, with the vacuum along +z. The slab is periodic in its plane, so two bonded atoms may be printed a cell apart. The minima and saddles are r²SCAN+rVV10's.", "the path's start": "Pt55 5.51 1.60 12.77; Pt56 4.11 4.03 12.79; Pt59 8.29 1.55 12.89; Pt60 6.84 4.07 12.85; Pt63 11.13 1.60 12.86; Pt64 9.76 4.09 12.87; Mo65 8.37 2.65 15.11; O66 6.93 3.66 14.90; O67 8.05 1.64 16.40; Cl68 9.81 4.51 15.37; Cl69 10.83 1.44 15.17", "the saddle": "Pt55 5.50 1.49 12.80; Pt56 4.06 4.08 12.85; Pt59 8.33 1.61 12.90; Pt60 7.04 4.10 12.81; Pt63 11.09 1.61 12.81; Pt64 9.77 4.05 12.81; Mo65 7.76 2.60 15.10; O66 5.59 3.16 13.97; O67 6.83 1.44 15.86; Cl68 7.37 4.66 16.00; Cl69 9.81 2.31 15.98", "the path's end": "Pt55 5.54 1.49 12.85; Pt56 4.05 4.06 12.84; Pt59 8.37 1.58 12.88; Pt60 6.99 4.07 12.82; Pt63 11.12 1.58 12.80; Pt64 9.73 4.00 12.90; Mo65 9.40 2.51 15.04; O66 5.52 3.21 13.93; O67 8.10 3.22 15.80; Cl68 11.29 3.50 15.85; Cl69 9.66 0.40 15.84"}, "notes_on_the_results": {"doubts": ["The program warned of the electronic state or energy of the lowest product (unconfirmed nonmagnetic state).", "By the path's start, Pt59–Mo65, Pt63–Cl69 and Pt64–Mo65 formed, and Mo65–Cl69 parted too. The equation doesn't show that, and the energies include it.", "The program warned of the electronic state or energy of the surface before the step (unconfirmed nonmagnetic state).", "The program warned of the electronic state or energy of the path's start (unconfirmed nonmagnetic state).", "The program warned of the electronic state or energy of the saddle (unconfirmed nonmagnetic state).", "The program warned of the electronic state or energy of the path's end (unconfirmed nonmagnetic state)."]}, "run_times": ["search for the step's paths with the learned potential PET-MAD and D3(BJ) (69 atoms): 3,464 s on 16 vCPUs (AMD EPYC).", "first guesses at the step's saddles with the learned potential PET-MAD and D3(BJ) (69 atoms): 364 s on 16 vCPUs (AMD EPYC).", "searches for saddles and their ends with a learned potential, and not DFT, 3 runs (69 atoms): 26 to 311 s each on one shared H100.", "turning groups about their bonds, with no energies: 2 s on 4 vCPUs (AMD EPYC).", "relaxations with a learned potential, and not DFT, 2 runs (69 atoms): 43 to 44 s each on one shared H100.", "checks of the proposed structures with the learned potential PET-MAD and D3(BJ), 2 runs (69 atoms): 11 to 119 s each on 8 vCPUs (AMD EPYC).", "r²SCAN+rVV10 relaxation in our DFT code, with the learned potential PET-MAD choosing the steps, 9 runs (64 to 69 atoms): 132 to 653 s each on 16 vCPUs (AMD EPYC).", "r²SCAN+rVV10 single point in our DFT code, with a search for lower electronic states, 12 runs (64 to 69 atoms): 1,340 to 3,900 s each on 16 vCPUs (AMD EPYC, Intel Xeon).", "r²SCAN+rVV10 relaxation of a molecule in our DFT code, with the learned potential PET-MAD choosing the steps (5 atoms): 41 s on 8 vCPUs (AMD EPYC).", "r²SCAN+rVV10 single point of a molecule in our DFT code, with a search for lower electronic states (5 atoms): 53 s on 8 vCPUs (AMD EPYC).", "r²SCAN+rVV10 search for saddles and their ends in our DFT code, with the learned potential PET-MAD choosing the steps (69 atoms): 7,212 s on 16 vCPUs (AMD EPYC).", "search for the lowest product with the learned potential PET-MAD and D3(BJ) (69 atoms): 314 s on 16 vCPUs (Intel Xeon).", "rev-vdW-DF2 single point in our DFT code, with a search for lower electronic states, 2 runs (64 to 69 atoms): 267 to 506 s each on 16 vCPUs (AMD EPYC).", "RPBE single point in our DFT code, with a search for lower electronic states, 2 runs (64 to 69 atoms): 257 to 415 s each on 16 vCPUs (AMD EPYC, Intel Xeon).", "rev-vdW-DF2 single point of a molecule in our DFT code, with a search for lower electronic states (5 atoms): 41 s on 8 vCPUs (AMD EPYC).", "RPBE single point of a molecule in our DFT code, with a search for lower electronic states (5 atoms): 28 s on 8 vCPUs (Intel Xeon).", "rev-vdW-DF2 single points on 3 structures in our DFT code, with a search for lower electronic states (69 atoms): 1,392 s on 16 vCPUs (AMD EPYC).", "RPBE single points on 3 structures in our DFT code, with a search for lower electronic states (69 atoms): 1,845 s on 16 vCPUs (AMD EPYC).", "r²SCAN+rVV10 force constants by finite differences in our DFT code, 4 runs (64 to 69 atoms): 166 to 1,801 s each on 16 vCPUs (AMD EPYC, Intel Xeon).", "r²SCAN+rVV10 force constants by finite differences in our DFT code (5 atoms): 206 s on 8 vCPUs (Intel Xeon)."]}